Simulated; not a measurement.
{"material": "amorphous La₀.₇Al₀.₃O₁.₅ on Ge", "family": "amorphous insulators on silicon, germanium and other cubic channels", "design": {"channel": "Ge", "host": "La", "guest": "Al", "share": 0.3, "nitrogen": 0}, "what": "one cell of amorphous La₀.₇Al₀.₃O₁.₅", "formula": "Al12La28O60", "method": "Quenched from the melt with the learned potential PET-MAD, which also gave the vibrations, and relaxed with its cell in r²SCAN (our DFT code). The gap with vibrations is from one snapshot, so its difference from the gap at rest is noisy. A gap is at Γ. It passes over one filled level for every 20 anions, and up to as many empty ones that are spread over fewer than ten atoms. The optical permittivity is from r²SCAN in VASP.", "check_against_measurements": {"summary": "This method failed its check, against internal photoemission from one group on 12 channels and photoemission from seven groups on silicon. Between channels, a change in the insulator's conduction edge over the channel's valence edge was 0.68 eV off (root mean square), where 0.5 was allowed and predicting no change gives 0.70. A change of insulator was 0.69 eV off for electrons, against 0.64, and 0.87 for holes, against 0.92. Without silica, both were about twice as far off as predicting no change. Against internal photoemission, the conduction edges of insulators other than silica lay 0.5 eV too low on silicon, on average, and 0.5 eV too high on germanium. Barriers for holes were 0.7 eV too high on average, and Al₂O₃'s and HfO₂'s on silicon 0.9 to 2.3 eV too high. Nine of the alloy channels weren't compared, SiGe among them. The channel's gap, which the barrier for electrons subtracts, is unchecked, as are the density, the permittivity and the bonds.", "properties": {}}, "caveats": ["By our own rule, a cell is partly crystallised if its cations' strongest Bragg peak is over half a perfect crystal's. Glassy ones have 0.15 to 0.4 of it, and some lie between.", "The hybrid's gaps of these glasses can miss those of real films by about 2 eV either way. Silica's is 9.9 eV against a measured 8.9 (Afanas'ev and Stesmans, 2000)."], "quench_ps": 13.8, "partly_crystallised": false, "density_g_cm3": 5.345, "optical_permittivity_zz": 3.713, "gap_ev": {"r2scan": 3.955, "hse06": 4.94, "dielectric_dependent_pbe0": 5.85, "dielectric_dependent_pbe0_with_vibrations": 5.602}, "cations": {"Al": {"anions_around": 4.0, "median_bond_angstrom": 1.768}, "La": {"anions_around": 6.643, "median_bond_angstrom": 2.479}}, "largest_force_left_ev_angstrom": 0.051, "structure_from_learned_potential": {"lattice_angstrom": [[11.699, 0.0, 0.0], [0.0, 11.699, 0.0], [0.0, 0.0, 11.699]], "sites_fractional": [["La", 0.7987, 0.7193, 0.7221], ["La", 0.6057, 0.5736, 0.546], ["O", 0.9062, 0.8716, 0.1128], ["Al", 0.7017, 0.9962, 0.7803], ["Al", 0.7974, 0.96, 0.1617], ["O", 0.0989, 0.7827, 0.3357], ["La", 0.9258, 0.1165, 0.6708], ["Al", 0.4507, 0.1466, 0.8607], ["O", 0.0376, 0.9504, 0.7322], ["O", 0.565, 0.8709, 0.3693], ["La", 0.8544, 0.4988, 0.9557], ["O", 0.4971, 0.2803, 0.9094], ["La", 0.3408, 0.7303, 0.8214], ["Al", 0.8843, 0.219, 0.1342], ["O", 0.5461, 0.3504, 0.2286], ["O", 0.5369, 0.2445, 0.4312], ["O", 0.2071, 0.7005, 0.9755], ["La", 0.4105, 0.285, 0.0929], ["O", 0.8241, 0.0634, 0.8407], ["O", 0.4428, 0.4951, 0.4035], ["La", 0.4456, 0.8585, 0.5385], ["La", 0.8715, 0.4201, 0.3997], ["La", 0.6474, 0.1534, 0.274], ["O", 0.4586, 0.048, 0.5333], ["O", 0.777, 0.6497, 0.0721], ["O", 0.7981, 0.5179, 0.6058], ["O", 0.4332, 0.6536, 0.6508], ["O", 0.0016, 0.5755, 0.4094], ["La", 0.9558, 0.905, 0.9148], ["O", 0.3067, 0.4342, 0.1805], ["La", 0.2191, 0.0414, 0.787], ["O", 0.0263, 0.1959, 0.1708], ["Al", 0.5401, 0.3815, 0.3745], ["O", 0.0819, 0.1837, 0.7745], ["Al", 0.6259, 0.7918, 0.2588], ["La", 0.5543, 0.1964, 0.6254], ["La", 0.6228, 0.7363, 0.9783], ["La", 0.1009, 0.8652, 0.5668], ["O", 0.2797, 0.9091, 0.4353], ["La", 0.7058, 0.2145, 0.9469], ["O", 0.5824, 0.0779, 0.8262], ["O", 0.891, 0.4947, 0.2016], ["La", 0.6719, 0.5109, 0.1826], ["La", 0.7756, 0.8862, 0.4746], ["Al", 0.1054, 0.6207, 0.9022], ["La", 0.3207, 0.1182, 0.4114], ["O", 0.1448, 0.1631, 0.5036], ["O", 0.5716, 0.1432, 0.0985], ["O", 0.9781, 0.6865, 0.8493], ["O", 0.0442, 0.3247, 0.3692], ["O", 0.3013, 0.8556, 0.1906], ["O", 0.718, 0.0201, 0.632], ["O", 0.8872, 0.3064, 0.0148], ["O", 0.5471, 0.6862, 0.1822], ["O", 0.8065, 0.0956, 0.0954], ["O", 0.9339, 0.7537, 0.5812], ["O", 0.3557, 0.1278, 0.2129], ["La", 0.455, 0.9714, 0.105], ["Al", 0.8211, 0.384, 0.6801], ["O", 0.6581, 0.7579, 0.5842], ["O", 0.1842, 0.5638, 0.7817], ["La", 0.3427, 0.6692, 0.1186], ["O", 0.5012, 0.4156, 0.6382], ["O", 0.7539, 0.7322, 0.3161], ["O", 0.2882, 0.8756, 0.6921], ["O", 0.0633, 0.5025, 0.9875], ["La", 0.3208, 0.4999, 0.5967], ["La", 0.9882, 0.119, 0.3622], ["O", 0.3586, 0.084, 0.9606], ["O", 0.9368, 0.4266, 0.7718], ["O", 0.1378, 0.4004, 0.6064], ["O", 0.8683, 0.2912, 0.5695], ["O", 0.7998, 0.0047, 0.3075], ["O", 0.6593, 0.8929, 0.1442], ["O", 0.6693, 0.4586, 0.3902], ["O", 0.7148, 0.8581, 0.8383], ["O", 0.1975, 0.2838, 0.0226], ["O", 0.4561, 0.5963, 0.9483], ["Al", 0.2078, 0.8841, 0.3042], ["La", 0.0194, 0.5692, 0.6308], ["O", 0.3794, 0.1687, 0.7323], ["O", 0.6993, 0.5976, 0.8372], ["O", 0.7107, 0.32, 0.7599], ["O", 0.439, 0.8257, 0.9759], ["La", 0.0949, 0.3925, 0.1573], ["O", 0.1798, 0.6596, 0.5408], ["La", 0.5544, 0.4595, 0.839], ["Al", 0.3156, 0.464, 0.3256], ["La", 0.9182, 0.6955, 0.2189], ["Al", 0.1314, 0.649, 0.3985], ["O", 0.6713, 0.4182, 0.0083], ["O", 0.1238, 0.9776, 0.9542], ["O", 0.2721, 0.3538, 0.4199], ["O", 0.8153, 0.2573, 0.2653], ["Al", 0.1401, 0.3126, 0.4843], ["O", 0.9486, 0.9922, 0.5083], ["O", 0.1428, 0.0193, 0.2867], ["La", 0.1201, 0.3533, 0.8382], ["La", 0.1795, 0.0897, 0.0978], ["O", 0.2366, 0.5901, 0.3133]]}, "structure_after_r2scan": {"lattice_angstrom": [[11.527, 0.088, 0.041], [0.088, 11.749, 0.162], [0.041, 0.162, 11.87]], "sites_fractional": [["La", 0.7944, 0.725, 0.7231], ["La", 0.6085, 0.5736, 0.5427], ["O", 0.9073, 0.8701, 0.1111], ["Al", 0.7034, 0.9992, 0.784], ["Al", 0.7993, 0.9605, 0.1622], ["O", 0.0957, 0.7832, 0.3356], ["La", 0.9303, 0.1164, 0.6701], ["Al", 0.4502, 0.1528, 0.8625], ["O", 0.0422, 0.9497, 0.7324], ["O", 0.5606, 0.8714, 0.3662], ["La", 0.8528, 0.4984, 0.951], ["O", 0.4937, 0.285, 0.9089], ["La", 0.3428, 0.7265, 0.8201], ["Al", 0.8839, 0.2214, 0.1359], ["O", 0.5426, 0.3494, 0.2345], ["O", 0.5411, 0.2406, 0.4333], ["O", 0.2022, 0.701, 0.9681], ["La", 0.4121, 0.2886, 0.0931], ["O", 0.8274, 0.0641, 0.8408], ["O", 0.4387, 0.4942, 0.4033], ["La", 0.4477, 0.8572, 0.5387], ["La", 0.8727, 0.42, 0.4035], ["La", 0.6442, 0.153, 0.2734], ["O", 0.4534, 0.047, 0.5375], ["O", 0.7802, 0.6455, 0.0718], ["O", 0.797, 0.5187, 0.6084], ["O", 0.4353, 0.6462, 0.6564], ["O", 0.9947, 0.5786, 0.4166], ["La", 0.958, 0.9021, 0.914], ["O", 0.3109, 0.4444, 0.1755], ["La", 0.2236, 0.0389, 0.7877], ["O", 0.0278, 0.2008, 0.1734], ["Al", 0.5392, 0.3794, 0.3784], ["O", 0.0863, 0.185, 0.7737], ["Al", 0.6245, 0.7918, 0.2599], ["La", 0.5526, 0.1918, 0.6252], ["La", 0.624, 0.7356, 0.9816], ["La", 0.1047, 0.8659, 0.5675], ["O", 0.2795, 0.9046, 0.4328], ["La", 0.7083, 0.2149, 0.9472], ["O", 0.5835, 0.0824, 0.8294], ["O", 0.897, 0.4926, 0.2069], ["La", 0.6719, 0.5055, 0.1823], ["La", 0.7787, 0.8858, 0.4742], ["Al", 0.1047, 0.6172, 0.8977], ["La", 0.32, 0.1148, 0.4065], ["O", 0.1446, 0.1607, 0.5036], ["O", 0.5733, 0.1449, 0.0975], ["O", 0.975, 0.6833, 0.8446], ["O", 0.0436, 0.3237, 0.3695], ["O", 0.2982, 0.8557, 0.1887], ["O", 0.7174, 0.0193, 0.6367], ["O", 0.8863, 0.3077, 0.0154], ["O", 0.5472, 0.6871, 0.1842], ["O", 0.8111, 0.0972, 0.0976], ["O", 0.9321, 0.7582, 0.5828], ["O", 0.3575, 0.1268, 0.2103], ["La", 0.4553, 0.9709, 0.1024], ["Al", 0.8222, 0.385, 0.6833], ["O", 0.6543, 0.7594, 0.5819], ["O", 0.1853, 0.5591, 0.7804], ["La", 0.341, 0.6717, 0.1138], ["O", 0.5064, 0.4133, 0.6335], ["O", 0.7547, 0.7328, 0.3177], ["O", 0.2894, 0.8729, 0.6904], ["O", 0.0625, 0.5011, 0.9858], ["La", 0.3216, 0.4993, 0.5919], ["La", 0.9873, 0.1203, 0.3614], ["O", 0.3583, 0.0854, 0.9599], ["O", 0.9403, 0.426, 0.7704], ["O", 0.1398, 0.4012, 0.5959], ["O", 0.8637, 0.2915, 0.5753], ["O", 0.8016, 0.0015, 0.3061], ["O", 0.6598, 0.8937, 0.1452], ["O", 0.6681, 0.4577, 0.3901], ["O", 0.7177, 0.8608, 0.843], ["O", 0.2009, 0.2858, 0.025], ["O", 0.4557, 0.5973, 0.9492], ["Al", 0.2067, 0.8827, 0.3039], ["La", 0.0186, 0.5693, 0.6311], ["O", 0.3786, 0.1745, 0.7356], ["O", 0.6976, 0.6012, 0.8392], ["O", 0.7139, 0.3282, 0.771], ["O", 0.4372, 0.8253, 0.9765], ["La", 0.0951, 0.3953, 0.1581], ["O", 0.1805, 0.6599, 0.5382], ["La", 0.5531, 0.4629, 0.8358], ["Al", 0.3148, 0.4624, 0.3212], ["La", 0.9185, 0.6938, 0.2182], ["Al", 0.1263, 0.6493, 0.4002], ["O", 0.6655, 0.4191, 0.0115], ["O", 0.1218, 0.9827, 0.9542], ["O", 0.2754, 0.3431, 0.4081], ["O", 0.8121, 0.2577, 0.2646], ["Al", 0.1435, 0.31, 0.4806], ["O", 0.9477, 0.995, 0.5095], ["O", 0.1422, 0.0195, 0.287], ["La", 0.1234, 0.3496, 0.8419], ["La", 0.1774, 0.0898, 0.097], ["O", 0.2237, 0.582, 0.3126]]}, "run_times": ["r²SCAN and HSE06 on the channel's crystal in our DFT code (8 atoms): 44 s on 16 vCPUs (Intel Xeon).", "melt, quench and vibrations of the glass with PET-MAD, 6 runs (100 atoms): 1,392 to 1,941 s each on 4 vCPUs (AMD EPYC).", "r²SCAN relaxation of the glass in our DFT code, 6 runs (100 atoms): 110 to 1,092 s each on 16 vCPUs (AMD EPYC, Intel Xeon).", "levels of the glass in our DFT code, once with HSE06 and twice with dielectric-dependent PBE0, 6 runs (100 atoms): 223 to 820 s each on 16 vCPUs (AMD EPYC, Intel Xeon).", "melt and quench of the insulator on the channel with PET-MAD, 10 runs (229 atoms): 606 to 1,008 s each on 16 vCPUs (AMD EPYC, Intel Xeon).", "r²SCAN relaxation of the stack in our DFT code, 10 runs (229 atoms): 385 to 1,187 s each on 16 vCPUs (Intel Xeon)."]}